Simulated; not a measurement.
{"formula": "Ag2SnGeS4", "space_group": "Pmn2_1", "property": "spin–orbit splittings at the band edges", "method": {"name": "r²SCAN with spin–orbit coupling", "program": "dft", "known_error": "In our tests on 11 semiconductors with no atom heavier than tellurium, r²SCAN's split-off energies were typically 5% under the measured ones (in Carrier and Wei, arXiv:cond-mat/0403409), while its gaps are usually too narrow, and its spin splittings have had only one test against measurement (Sakano et al., arXiv:1205.3005)."}, "notes": ["The bands, and so the gap, were made self-consistent with spin–orbit coupling, with no atom moved.", "Coordinates of k are in the reciprocal axes of the conventional cell.", "The remaining notes are on the crystal's structure and ground state.", "r²SCAN puts Cu's and Ag's filled d levels too high, so such a compound's gap is typically 0.6 to 1.1 eV too narrow, and can close."], "structure": {"cell": {"a": 9.177, "b": 6.549, "c": 6.229}, "sites": [["Ag", "4b", 0.2464, 0.2007, 0], ["Sn", "2a", 0, 0.7357, 0.0324], ["Ge", "2a", 0, 0.3385, 0.4964], ["S", "2a", 0, 0.347, 0.1324], ["S", "2a", 0, 0.663, 0.6123], ["S", "4b", 0.2037, 0.1863, 0.5945]], "relaxed_in": "r²SCAN", "starting_structure": "a calculated one from the Alexandria database"}, "values": {"r²SCAN_gap_without_the_coupling_eV": 1.77, "r²SCAN_gap_with_the_coupling_eV": 1.74, "valence_top_at": "zone-boundary point k = (0.5, 0.5, 0.5)", "conduction_bottom_at": "near k = (0, 0.48, 0.35)", "valence_spin_splitting_meV": 0, "valence_spin_splitting_coefficient_α_eV_Å": "under 0.05", "conduction_spin_splitting_meV": 5}, "ground_state": {"method": "r²SCAN", "program": "dft", "energy_above_hull_meV_per_atom": 11, "magnetic_order": "none"}, "notes_on_the_results": {"notes": ["Without the coupling, neither edge is a threefold level that lies clear of the other bands, so no split-off energy is given.", "Spins at the valence edge: the band's two branches lie within 1 meV of each other. Near the zone-boundary point k = (0.5, 0.5, 0.5) they have no splitting that is linear in k, or one with a coefficient under 0.05 eV Å. The fit gives about 0.013, which is too small to be resolved here.", "Spins at the conduction edge: the band's two branches lie 5.3 meV apart. The edge lies 0.148 Å⁻¹ from the zone-boundary point k = (0, 0.5, 0.5), where time reversal makes them meet, and 188 meV lower than the band there. That is more than the splitting, so the edge has been moved by something else, and no linear coefficient describes it."]}, "run_times": {"this_property": ["r²SCAN+SOC single point with band energies (16 atoms, 24 k-points, with a search for the band edges over many further k-points): 2.0 min on 16 vCPUs (AMD EPYC)."]}}